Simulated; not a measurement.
{"formula": "Mg3N2", "space_group": "Ia-3", "property": "lattice thermal conductivity", "of": {"temperature_K": 300}, "method": {"name": "the phonons' Boltzmann equation with three-phonon, four-phonon and isotope scattering, and wave-like tunnelling between branches, on forces from r²SCAN", "program": "The DFT code, phono3py 4.13 and FourPhonon 1.3, with our own scripts for the force constants", "known_error": "In our test of r²SCAN near 300 K on 44 crystals that are bonded in three dimensions, it lay typically 13% above single crystals' measured values and 50% above polycrystals', and one in ten was off by a factor of 2."}, "notes": ["The conductivity is a mean over directions, for the perfect lattice as it is at 0 K, whether or not that survives to this temperature.", "The force constants were fitted to the forces in 36 randomly displaced supercells, with Born charges found by perturbation theory with r²SCAN.", "The strongest bonds set the cubic forces' share, which says little of a loosely held atom.", "The carriers' medians are weighted by the heat that each mode carries, and that of the free path needn't be the product of the other two. These medians follow whichever modes still carry the heat, so more scattering can raise them.", "Branches are counted from the lowest at each wavevector.", "The phonons' mesh has 125 wavevectors, and a listed mode's share of the heat is that of all its equivalent wavevectors together. The modes nearest Γ also stand for the longer waves that the mesh misses, so their shares, and those of the lowest frequencies, depend on the mesh.", "Tunnelling between branches is in the conductivity, and is left out of the shares of the heat and of the medians.", "The grains' walls are taken to scatter every phonon.", "An element's sites are numbered in the order in which the structure lists them.", "Wavevectors q are in the reciprocal axes of the conventional cell.", "The remaining notes are on the crystal's structure and ground state.", "The gap in r²SCAN is typically 20 to 30% too narrow, by our tests."], "structure": {"cell": {"a": 9.932}, "sites": [["Mg", "48e", 0.0978, 0.139, 0.6323], ["N", "8a", 0, 0, 0], ["N", "24d", 0.2808, 0, 0.25]], "relaxed_in": "r²SCAN", "starting_structure": "a calculated one from the Materials Project"}, "values": {"conductivity_W_per_m_K": 14, "isotopically_pure_conductivity_W_per_m_K": 15, "conductivity_in_100_nm_grains_W_per_m_K": 8.3, "frequency_below_which_heat_is_carried_in_100_nm_grains_cm-1": {"50%": 125, "90%": 270}, "percent_of_heat_by_the_lowest_three_branches_in_100_nm_grains": 64, "lattice_thermal_diffusivity_mm2_per_s": 5.8, "isochoric_heat_capacity_MJ_per_m3_K": 2.51, "heat_carriers": {"median_free_path_nm": 69, "median_speed_km_per_s": 5.2, "median_lifetime_ps": 12, "percent_of_heat_capacity_that_carries_half_the_heat": 0.75}, "frequency_below_which_heat_is_carried_cm-1": {"50%": 88, "90%": 193}, "percent_of_heat_by_frequency_cm-1": {"0 to 50": 17, "50 to 100": 38, "100 to 150": 22, "150 to 200": 13, "200 to 250": 3, "250 to 300": 2, "over 300": 4}, "percent_of_heat_by_branch": {"1": 32, "2": 20, "3": 26, "4": 2, "5": 2, "6": 1, "7 to 120": 16}, "modes_that_carry_the_most_heat": [{"branch": 1, "at": "q = (1/5, 1/5, 0)", "equivalent_wavevectors": 12, "frequency_cm-1": 49, "speed_km_per_s": 5.2, "lifetime_ps": 60, "percent_of_heat": 17.5}, {"branch": 3, "at": "q = (1/5, 1/5, 0)", "equivalent_wavevectors": 12, "frequency_cm-1": 87, "speed_km_per_s": 8.9, "lifetime_ps": 15, "percent_of_heat": 12.8}, {"branch": 2, "at": "q = (1/5, 1/5, 0)", "equivalent_wavevectors": 12, "frequency_cm-1": 55, "speed_km_per_s": 5.7, "lifetime_ps": 23, "percent_of_heat": 8.2}, {"branch": 3, "at": "q = (2/5, 1/5, 1/5)", "equivalent_wavevectors": 24, "frequency_cm-1": 148, "speed_km_per_s": 7.7, "lifetime_ps": 6.9, "percent_of_heat": 6.3}, {"branch": 1, "at": "q = (2/5, 1/5, 1/5)", "equivalent_wavevectors": 24, "frequency_cm-1": 88, "speed_km_per_s": 5.2, "lifetime_ps": 13, "percent_of_heat": 5.8}, {"branch": 2, "at": "q = (2/5, 1/5, 1/5)", "equivalent_wavevectors": 24, "frequency_cm-1": 89, "speed_km_per_s": 5.0, "lifetime_ps": 11, "percent_of_heat": 4.5}, {"branch": 3, "at": "q = (2/5, 0, 0)", "equivalent_wavevectors": 6, "frequency_cm-1": 118, "speed_km_per_s": 8.5, "lifetime_ps": 12, "percent_of_heat": 3.9}, {"branch": 1, "at": "q = (2/5, 2/5, 0)", "equivalent_wavevectors": 12, "frequency_cm-1": 98, "speed_km_per_s": 5.1, "lifetime_ps": 17, "percent_of_heat": 3.2}], "heat_capacity_weighted_anharmonic_linewidth_percent_of_frequency": 1.1, "cubic_forces_at_classical_thermal_displacements_percent_of_harmonic": 14, "four_phonon_percent_of_heat_carrying_phonons_scattering": 2, "tunnelling_percent_of_conductivity": 7}, "ground_state": {"method": "r²SCAN", "program": "dft", "energy_above_hull_meV_per_atom": 0, "magnetic_order": "none"}, "notes_on_the_results": {"notes": ["The conductivity would be 2% higher without four-phonon scattering, and unchanged in the relaxation-time approximation.", "Our own correction for the longest sound waves, which phono3py's mesh samples poorly, gives 19% of the conductivity.", "Tunnelling isn't calculated again for the mean values without four-phonon scattering, with one isotope of each element and in grains, but is held at 1.0 W/(m K).", "By the fitted force constants, the lowest optical mode at Γ is 208 cm⁻¹, with 85% of its kinetic energy on Mg and 15% on N; and the lowest mode of the waves that double the cell, at N, is 122 cm⁻¹, moving the atoms mostly across the wavevector, with 74% of its kinetic energy on Mg and 26% on N (19% on N2).", "A separate calculation of its harmonic spectrum, by frozen waves, found no imaginary mode at its own wavevectors."]}, "run_times": {"this_property": ["Drawing of randomly displaced supercells: 4 s on 4 vCPUs (AMD EPYC).", "r²SCAN single point, 40 runs: from 10 s (120 atoms, 2 k-points) to 47 s (200 atoms, 4 k-points) on 16 vCPUs (AMD EPYC), summing to 15 min.", "r²SCAN DFPT permittivity and Born charges with their ground state (40 atoms, 32 k-points, further k-points of its own for the field's response): 37 s on 16 vCPUs (AMD EPYC).", "phono3py and FourPhonon, phonon Boltzmann transport with three-phonon scattering and randomly sampled four-phonon processes, after a fit of force constants to given forces (40 atoms, 125 three-phonon q-points): 3.2 min on 16 vCPUs (AMD EPYC).", "Together these used 5.1 vCPU-hours."]}}